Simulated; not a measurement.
{"formula": "Ca6Mg23", "space_group": "Fm-3m", "property": "optical response and colour of a metal", "method": {"name": "r²SCAN", "program": "dft", "known_error": "In our tests on 21 metals, its reflectance near 633 nm missed the measured one by 4 percentage points in the median, but by 19 to 28 in copper, TiN and AuAl₂, and in an earlier test by 38 in VN."}, "notes": ["The spectrum is that of independent particles, without local fields or spin–orbit coupling. The free electrons' damping isn't calculated, but taken as 0.1 eV. The transitions between bands are smeared by 0.1 eV, and their lifetimes, which would smooth peaks and dips, are left out.", "A reflectance is a flat surface's at normal incidence, and the colour is that of its mirror reflection in daylight. They and ε are means over polarisations. The film is free-standing and has that mean ε, and the sunlight is AM1.5G. The sphere is far smaller than the wavelength, and a value for a range is a mean over photon energy.", "The lowest plasmon is taken as the first energy at which ε₁ rises through zero with an ε₂ under 2, or under 5 if that zero is sharp. The strongest peak of energy loss can lie far higher. Over 8 eV ε₁ often grazes zero, so the plasmon can be many eV wide, and another zero could have counted. Its energy hasn't been tested against measurement."], "values": {"unscreened_plasma_energy_of_free_electrons_eV": 3.0, "lowest_plasmon_eV": 10.18, "interband_onset_eV": null, "reflectance_percent": {"450 nm": 79, "550 nm": 80, "633 nm": 80, "650 nm": 80}, "permittivity_at_633_nm": {"ε1": -19, "ε2": 12}, "interband_ε2": {"0.5 eV": 178, "0.75 eV": 80, "1 eV": 46, "1.25 eV": 29, "1.5 eV": 21, "2 eV": 11, "3 eV": 3.9, "5 eV": 1.7}, "plasmonic_quality_−ε1/ε2_at_633_nm": 1.6, "colour_CIELAB": {"L*": 92, "a*": -1, "b*": 1, "C*": 1}, "sunlight_absorbed_by_an_opaque_piece_percent": 19, "daylight_through_a_10_nm_film_percent": 31, "absorption_of_a_small_sphere_in_water_um2_per_um3": {"400 to 700 nm": 14, "700 to 1350 nm": 2.6}, "mean_interband_ε2_from_800_to_2500_nm": 60}, "structure": {"cell": {"a": 14.551}, "sites": [["Ca", "24e", 0.2968, 0, 0], ["Mg", "4a", 0, 0, 0], ["Mg", "24d", 0, 0.25, 0.25], ["Mg", "32f", 0.1209, 0.1209, 0.1209], ["Mg", "32f", 0.3277, 0.3277, 0.3277]], "relaxed_in": "r²SCAN", "starting_structure": "a calculated one from the Alexandria database"}, "ground_state": {"method": "r²SCAN", "program": "dft", "energy_above_hull_meV_per_atom": 6, "magnetic_order": "none"}, "notes_on_the_results": {"notes": ["With the transitions between bands, the lowest plasmon lies at 10.18 eV, where the mean ε₁ rises through zero and ε₂, with the free electrons' part, is 0.09.", "The mean ε₂ of the transitions between bands is already over 1 at 0.3 eV, the lowest energy that is looked at, so no onset is given. A clear window, in which it stays under 1 just above the plasmon, is looked for only where the plasmon lies under 5 eV.", "The absorption of a small sphere of it in water has no strong, clear peak between 0.5 and 5 eV, but rises to 284 μm² per μm³ by 5 eV. The sphere's plasmon needs ε₁ near −3.5 and a small ε₂."]}, "run_times": {"this_property": ["r²SCAN single point with independent-particle optics (29 atoms, 5×5×5 k-mesh, 387 bands, k·p interpolation between the k-points): 61 s on 16 vCPUs (AMD EPYC)."]}}